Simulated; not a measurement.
{"formula": "TiPtZn2", "space_group": "P2_1/m", "property": "orbital make-up of the electronic states", "method": {"name": "r²SCAN, with Löwdin's projections of the states", "program": "our DFT code", "known_error": "In our tests on 61 crystals, our DFT code and VASP agreed within 0.05 eV on a centre and 1 point on a share nine times in ten, but another choice of orbitals often changes a share by 10 to 60% of itself, and typically moves a centre by 0.1 eV, or by 0.3 for an early metal's d and 0.7 for a metal's p."}, "notes": ["Our DFT code projects the states on free atoms' orbitals, made orthogonal by Löwdin's method, and our own script averages over energy, so counts and shares are approximate.", "A shell's centre is the mean energy of the middle 80% of its filled states, over all its element's atoms, and its marks are the means around their 10% and 90% points. Its count includes its share of the bonds, so a formally empty shell has one too.", "In our tests against measurement (in arXiv:1505.05245 and arXiv:2007.11150), r²SCAN put the d states of Zn and Cd 1.6 to 3.2 eV too high.", "Energies are from the Fermi level, and states are counted down to −12 eV, or −17 for Ti 3d and Zn 3d. A shell may have gaps between its marks, so its centre is a mean and needn't be a level. Weight in a distant band can pull a mark far out, and the centre too.", "Densities of states are of both spins, and are converged to about 5%, except beside narrow peaks and in dips. Those at the Fermi level are averaged over about 0.1 eV, so beside a steep edge they take in its tail.", "The rest of the states lies in shells that aren't named, such as most elements' outer s, or in no orbital, as between the atoms. Most metals' empty p shells aren't projected on, so their neighbours' counts and shares take in part of that weight.", "These states are calculated without spin–orbit coupling, which would split Pt 5d."], "caution": "The crystal's structure or ground state is in some doubt; see the notes after the results.", "structure": {"cell": {"a": 5.51, "b": 4.261, "c": 5.727, "beta": 118.28}, "sites": [["Ti", "2e", 0.1938, 0.25, 0.3966], ["Pt", "2e", 0.6578, 0.25, 0.3149], ["Zn", "2e", 0.1729, 0.25, 0.8678], ["Zn", "2e", 0.6896, 0.25, 0.8586]], "relaxed_in": "r²SCAN", "starting_structure": "a calculated one from the Alexandria database"}, "values": {"filled_shells": {"Ti 3d": {"electrons_per_atom": 3.1, "centre_eV": -2.03, "lower_mark_eV": -5.4, "upper_mark_eV": -0.3}, "Pt 5d": {"electrons_per_atom": 9.1, "centre_eV": -3.96, "lower_mark_eV": -5.8, "upper_mark_eV": -2.5}, "Zn 3d": {"electrons_per_atom": 10.0, "centre_eV": -7.53, "lower_mark_eV": -8.0, "upper_mark_eV": -6.8}}, "states_at_the_fermi_level_per_eV_per_atom": 0.39, "mean_states_per_eV_per_atom_in_ranges_from_the_fermi_level": {"−1.5 to 0 eV": 0.54, "−0.3 to 0 eV": 0.39, "0 to 0.3 eV": 0.47, "0 to 1.5 eV": 0.71}, "shares_at_the_fermi_level_percent": {"Ti 3d": 60, "Pt 5d": 11, "Zn 3d": 1, "the rest": 28}, "states_at_the_fermi_level_per_eV_per_atom_of_its_element": {"Ti 3d": 0.92, "Pt 5d": 0.18, "Zn 3d": 0.01}}, "ground_state": {"method": "r²SCAN", "program": "our DFT code", "energy_above_hull_meV_per_atom": 22, "magnetic_order": "none"}, "notes_on_the_results": {"notes": ["Within 1.5 eV of the Fermi level the density of states, per eV and atom and averaged over about 0.1 eV, is highest (1.58) at +1.20 eV. Within 1.5 eV of the Fermi level it is lowest (0.34) at −0.10 eV.", "The remaining notes are on the crystal's structure and ground state.", "Another structure of this formula, one from OQMD in space group F-43m, lies 12 meV per atom below the crystal."]}, "run_times": {"this_property": ["Our DFT code, r²SCAN single point with density of states (8 atoms, 448 k-points, 2,912-point k-mesh for the density of states): 31 s on 16 vCPUs (AMD EPYC)."]}}